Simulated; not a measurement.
{"material": "amorphous SiO₂/largely crystalline HfO₂ with an oxide layer of 75% B and 25% Sm", "family": "dipole layers between amorphous silica and largely crystalline hafnia", "design": {"dopant": "Sm", "codopant": "B", "share": 75}, "added_cations_1e14_per_cm2": {"B": 5.44, "Sm": 1.81}, "method": "Learned potentials made this structure. NEP89 quenched the two films, and PET-MAD relaxed them, and then, with every mass set to 25 u, melted the middle of the stack at 5000 K, held it at 3200 K for 4.5 ps, cooled it to 1400 K in 9 ps and then to 100 K, and relaxed it. r²SCAN in our DFT code at 500 eV (PAW, Γ point, dipole correction) then relaxed it for up to 12 steps, towards 0.12 eV/Å. Atoms tagged 0 stayed where the potentials put them, and those tagged 2 moved as one body. The undoped stacks' and crystalline oxides' values were calculated beforehand in our DFT code, with the same PAW files. A threshold shift is the vacuum step of a blank, which is the same stack with a layer of HfO₂, less this stack's. The learned potential is poor for open 4f shells, so it melted Y in place of Sm, and only the DFT relaxation tells the two apart. There Sm is trivalent, with its 4f electrons held in the core, so their levels are left out of the gap.", "check_against_measurements": "This method missed its check: for six elements, differences between mean shifts were 0.32 V off, where 0.25 was allowed and predicting no change gives 0.44. That supports a large change's direction, and not its size. The other quantities are unchecked. No measured shift was compared for B. No measured shift was compared for Sm.", "limits": "There is no silicon channel, gate metal or fixed charge, and the layer was put at the interface by hand. The potentials have no explicit long-range electrostatics. PET-MAD's energies favour large dipoles more than r²SCAN's do, so it probably exaggerates differences between layers. The slab's free faces can set its gap. The melt's height is fixed by an assumed volume for each oxide, which the added thickness mostly repeats.", "note": "This is one small glass. Its step scatters from glass to glass by 0.6 to 1.2 V, depending on the layer, so only the mean of many is a prediction. A state's shares are as our DFT code divides it among the atoms, and another division would give other shares.", "caution": "Some of these results are doubtful; see the notes after them.", "zero_of_the_shifts": "The blank only adds HfO₂ to HfO₂, which should shift nothing, yet its vacuum step lies 0.26 ± 0.05 V from that of the stack with no layer, for an unknown cause. So the zero of these shifts is unsure by about that much, and those from the blank were mostly more negative than the measured ones. This layer's mean shift is negative from the blank and positive from the stack with no layer, so the calculation doesn't show which way it moves a threshold.", "threshold_shift_of_all_cells_V": {"mean": -0.208, "standard_error": 0.078, "cells": 127, "mean_from_the_stack_with_no_layer": 0.052}, "r2SCAN": {"vacuum_step_hafnia_less_silica_eV": 0.729, "slab_gap_eV": 3.32, "highest_filled_state_shares": {"O": 0.94, "Si": 0.0, "Hf": 0.06, "Sm": 0.0, "B": 0.0}, "lowest_empty_state_shares": {"O": 0.7, "Si": 0.28, "Hf": 0.0, "Sm": 0.01, "B": 0.0}, "threshold_shift_V": -1.526, "largest_force_left_eV_per_angstrom": 0.102, "dopants": {"B": {"effective_coordination_number": 2.97, "oxygen_bond_angstrom": 1.381, "share_of_its_oxygens_on_Si": 0.0, "share_of_its_oxygens_on_Hf": 0.75}, "Sm": {"effective_coordination_number": 5.01, "oxygen_bond_angstrom": 2.33, "share_of_its_oxygens_on_Si": 0.0, "share_of_its_oxygens_on_Hf": 0.7}}, "Si_O_Si_bridges": 48, "oxygens_on_one_Si": 0, "O_O_bonds": 0}, "structure_from_the_learned_potentials": {"cell_angstrom": [10.5, 10.5, 29.0], "elements": "O Si O O Si O O O Si O O O Si Si O O Si O O Si Si Si O O O O O O O Si Si O O Si O Si Si O Si O O O O O O O Si O O Si O Si O Si O Si O O O Si O O O Si O O Si Si O O O O O O Hf O O Hf O Hf O Hf O O Hf O O O O O O Hf O O Hf Hf O O Hf O Hf O O O O O O Hf Hf Hf O Hf O Hf Hf O Hf O O O O Hf O O O Hf Hf O O Hf O O O Hf O O Hf O O O Hf O O O O O O O Sm B B B O Sm O B O O B O O O O B", "tags": "11101001111001111000000001101101110011010000100011111010011010010000101122212222121121212211212111112211211111222112112211221221122212111222122111111111111111111111", "positions_angstrom": [[0.48, 8.39, 12.394], [9.747, 9.376, 12.038], [5.975, 6.182, 9.189], [5.727, 4.44, 7.404], [4.142, 8.133, 11.778], [9.86, 3.636, 6.005], [4.069, 10.345, 7.743], [7.495, 7.867, 10.486], [0.699, 1.516, 11.888], [6.869, 3.899, 9.794], [5.65, 7.958, 12.44], [3.89, 1.062, 5.401], [5.192, 7.603, 6.189], [6.142, 1.175, 11.003], [0.956, 4.621, 10.005], [3.256, 5.699, 9.176], [1.651, 5.93, 9.291], [2.062, 2.992, 5.754], [9.553, 6.292, 6.163], [6.739, 4.906, 8.562], [4.602, 10.347, 6.198], [10.162, 10.208, 6.631], [0.714, 2.523, 7.941], [4.682, 3.587, 5.317], [3.867, 2.398, 7.659], [8.329, 8.864, 12.725], [2.191, 1.134, 12.475], [0.279, 1.008, 5.833], [8.948, 2.314, 9.332], [8.484, 8.629, 9.439], [3.622, 2.554, 6.04], [1.375, 7.178, 10.294], [4.827, 1.514, 11.92], [6.978, 8.676, 11.796], [6.201, 0.14, 6.366], [4.479, 6.776, 9.032], [1.362, 7.131, 11.916], [0.687, 1.4, 10.296], [4.22, 1.172, 8.685], [3.218, 0.94, 9.962], [7.399, 4.626, 5.429], [4.439, 8.884, 5.491], [8.222, 4.952, 7.876], [5.248, 6.187, 5.394], [5.679, 1.33, 9.433], [1.017, 6.368, 7.87], [5.783, 4.693, 5.812], [9.318, 7.638, 8.498], [0.641, 5.72, 12.337], [0.186, 4.439, 11.442], [3.666, 9.658, 11.978], [3.477, 0.693, 11.548], [10.14, 0.414, 12.428], [8.778, 4.847, 6.329], [6.537, 10.15, 11.313], [7.301, 9.563, 6.868], [8.658, 9.953, 6.09], [0.517, 3.074, 12.279], [2.933, 7.22, 12.394], [10.303, 7.266, 7.254], [7.407, 2.095, 11.441], [10.142, 0.188, 8.185], [4.367, 7.405, 7.559], [8.132, 3.162, 10.443], [7.586, 9.566, 8.471], [0.325, 8.695, 6.6], [10.347, 1.604, 8.952], [0.586, 2.57, 6.325], [9.087, 4.261, 11.164], [6.732, 8.081, 6.466], [9.487, 9.431, 10.436], [4.3, 7.885, 10.19], [8.79, 9.464, 21.669], [5.291, 6.741, 21.868], [1.792, 8.216, 23.254], [7.154, 8.222, 19.662], [3.533, 1.82, 23.678], [0.038, 0.379, 22.148], [5.284, 4.212, 21.671], [0.038, 5.628, 22.155], [10.388, 2.967, 19.629], [5.293, 8.215, 23.258], [3.53, 4.99, 19.865], [2.68, 7.558, 17.56], [7.039, 0.377, 22.155], [6.03, 5.042, 17.732], [7.037, 1.817, 23.683], [1.759, 0.347, 17.369], [0.041, 9.511, 23.621], [1.789, 6.741, 21.866], [9.24, 6.548, 14.641], [8.698, 4.072, 19.52], [1.788, 1.492, 21.862], [2.251, 2.334, 18.935], [8.785, 2.964, 23.259], [0.302, 1.36, 18.449], [4.358, 6.544, 16.233], [8.842, 8.153, 17.746], [5.392, 9.33, 19.558], [8.834, 5.655, 18.175], [1.785, 2.963, 23.255], [7.044, 9.511, 23.631], [7.817, 4.629, 15.047], [7.041, 2.904, 19.905], [3.541, 7.071, 23.678], [5.46, 10.487, 17.946], [6.435, 1.881, 16.237], [5.406, 4.176, 19.555], [6.927, 1.521, 18.357], [9.003, 8.189, 15.732], [0.038, 1.816, 23.679], [3.539, 5.628, 22.153], [8.79, 6.742, 21.867], [3.61, 1.039, 18.118], [1.683, 4.121, 19.57], [8.788, 1.494, 21.866], [10.491, 6.799, 18.391], [10.398, 8.133, 19.736], [3.543, 9.513, 23.629], [0.042, 7.069, 23.682], [8.281, 3.022, 17.791], [8.919, 9.451, 19.537], [5.296, 9.462, 21.673], [5.289, 1.49, 21.869], [6.998, 5.488, 20.006], [8.792, 8.215, 23.256], [7.038, 5.627, 22.156], [0.132, 5.451, 20.021], [4.979, 7.616, 18.309], [3.538, 0.378, 22.152], [7.029, 4.259, 23.632], [1.795, 9.462, 21.668], [10.174, 1.224, 14.93], [5.285, 2.965, 23.257], [7.015, 0.186, 19.993], [10.463, 0.249, 20.054], [5.89, 5.345, 15.819], [8.78, 4.214, 21.674], [7.043, 7.067, 23.683], [1.786, 4.212, 21.672], [7.135, 6.824, 18.246], [0.031, 4.259, 23.628], [3.534, 4.262, 23.629], [3.736, 0.019, 19.89], [8.334, 10.139, 15.316], [8.88, 0.503, 18.061], [0.315, 2.764, 16.874], [1.031, 4.913, 17.634], [1.87, 0.259, 15.217], [5.15, 2.3, 15.853], [4.025, 7.245, 17.346], [9.024, 5.314, 15.101], [10.466, 9.427, 14.815], [8.593, 2.552, 15.752], [3.993, 1.51, 16.035], [0.355, 4.102, 16.74], [2.459, 8.777, 15.521], [4.973, 2.517, 18.524], [1.906, 8.012, 16.465], [7.118, 7.067, 16.198], [0.558, 7.647, 16.582], [5.063, 3.586, 15.358], [10.071, 4.542, 15.654], [9.605, 10.488, 14.964]]}, "structure_after_r2SCAN": {"cell_angstrom": [10.5, 10.5, 29.0], "elements": "O Si O O Si O O O Si O O O Si Si O O Si O O Si Si Si O O O O O O O Si Si O O Si O Si Si O Si O O O O O O O Si O O Si O Si O Si O Si O O O Si O O O Si O O Si Si O O O O O O Hf O O Hf O Hf O Hf O O Hf O O O O O O Hf O O Hf Hf O O Hf O Hf O O O O O O Hf Hf Hf O Hf O Hf Hf O Hf O O O O Hf O O O Hf Hf O O Hf O O O Hf O O Hf O O O Hf O O O O O O O Sm B B B O Sm O B O O B O O O O B", "tags": "11101001111001111000000001101101110011010000100011111010011010010000101122212222121121212211212111112211211111222112112211221221122212111222122111111111111111111111", "positions_angstrom": [[0.443, 8.447, 12.428], [9.718, 9.448, 12.076], [5.98, 6.189, 9.173], [5.727, 4.44, 7.404], [4.115, 8.169, 11.77], [9.86, 3.636, 6.005], [4.069, 10.345, 7.743], [7.516, 7.868, 10.512], [0.694, 1.571, 11.911], [6.864, 3.9, 9.787], [5.622, 8.012, 12.435], [3.89, 1.062, 5.401], [5.192, 7.603, 6.189], [6.137, 1.181, 10.974], [0.945, 4.664, 10.018], [3.244, 5.715, 9.178], [1.642, 5.968, 9.312], [2.062, 2.992, 5.754], [9.553, 6.292, 6.163], [6.739, 4.906, 8.562], [4.602, 10.347, 6.198], [10.162, 10.208, 6.631], [0.714, 2.523, 7.941], [4.682, 3.587, 5.317], [3.867, 2.398, 7.659], [8.285, 8.979, 12.744], [2.206, 1.237, 12.435], [0.279, 1.008, 5.833], [8.942, 2.33, 9.29], [8.494, 8.64, 9.458], [3.622, 2.554, 6.04], [1.356, 7.221, 10.305], [4.833, 1.524, 11.897], [6.966, 8.71, 11.798], [6.201, 0.14, 6.366], [4.479, 6.776, 9.032], [1.324, 7.192, 11.936], [0.657, 1.428, 10.312], [4.22, 1.172, 8.685], [3.206, 0.978, 9.94], [7.399, 4.626, 5.429], [4.439, 8.884, 5.491], [8.222, 4.952, 7.876], [5.248, 6.187, 5.394], [5.679, 1.352, 9.403], [1.017, 6.368, 7.87], [5.783, 4.693, 5.812], [9.318, 7.638, 8.498], [0.577, 5.785, 12.337], [0.163, 4.486, 11.447], [3.617, 9.688, 11.91], [3.461, 0.734, 11.53], [10.121, 0.486, 12.452], [8.778, 4.847, 6.329], [6.502, 10.144, 11.225], [7.301, 9.563, 6.868], [8.658, 9.953, 6.09], [0.517, 3.135, 12.275], [2.903, 7.261, 12.398], [10.303, 7.266, 7.254], [7.415, 2.082, 11.402], [10.142, 0.188, 8.185], [4.367, 7.405, 7.559], [8.134, 3.16, 10.423], [7.586, 9.566, 8.471], [0.325, 8.695, 6.6], [10.347, 1.604, 8.952], [0.586, 2.57, 6.325], [9.071, 4.275, 11.14], [6.732, 8.081, 6.466], [9.481, 9.463, 10.455], [4.3, 7.88, 10.189], [8.919, 10.166, 22.054], [5.42, 7.443, 22.253], [1.92, 8.917, 23.639], [7.274, 8.919, 20.025], [3.661, 2.521, 24.063], [0.166, 1.081, 22.533], [5.413, 4.914, 22.057], [0.166, 6.33, 22.54], [10.516, 3.662, 20.014], [5.422, 8.916, 23.644], [3.651, 5.686, 20.241], [2.78, 8.194, 17.952], [7.167, 1.079, 22.54], [6.168, 5.706, 18.108], [7.165, 2.519, 24.068], [1.87, 0.999, 17.799], [0.17, 10.212, 24.006], [1.917, 7.442, 22.251], [9.367, 7.161, 15.017], [8.826, 4.77, 19.903], [1.916, 2.193, 22.247], [2.351, 3.022, 19.326], [8.914, 3.666, 23.644], [0.398, 2.052, 18.848], [4.479, 7.203, 16.632], [8.949, 8.832, 18.096], [5.514, 10.016, 19.957], [8.957, 6.344, 18.556], [1.914, 3.665, 23.64], [7.173, 10.212, 24.016], [7.92, 5.254, 15.41], [7.16, 3.616, 20.289], [3.669, 7.773, 24.063], [5.566, 11.171, 18.353], [6.519, 2.556, 16.662], [5.521, 4.881, 19.945], [7.03, 2.223, 18.775], [9.135, 8.822, 16.08], [0.166, 2.518, 24.064], [3.667, 6.33, 22.538], [8.918, 7.443, 22.252], [3.714, 1.724, 18.548], [1.812, 4.811, 19.965], [8.916, 2.196, 22.251], [10.616, 7.476, 18.764], [10.497, 8.809, 20.102], [3.672, 10.215, 24.014], [0.171, 7.77, 24.067], [8.467, 3.666, 18.2], [9.038, 10.133, 19.908], [5.425, 10.164, 22.058], [5.417, 2.192, 22.254], [7.116, 6.197, 20.376], [8.92, 8.916, 23.641], [7.166, 6.328, 22.541], [0.275, 6.15, 20.39], [5.088, 8.296, 18.696], [3.666, 1.079, 22.537], [7.157, 4.961, 24.018], [1.923, 10.164, 22.053], [10.305, 1.784, 14.946], [5.414, 3.667, 23.642], [7.141, 0.884, 20.372], [10.561, 0.937, 20.428], [6.004, 6.003, 16.207], [8.908, 4.916, 22.06], [7.171, 7.769, 24.068], [1.914, 4.914, 22.057], [7.259, 7.514, 18.621], [0.159, 4.961, 24.014], [3.662, 4.964, 24.015], [3.862, 0.714, 20.294], [8.477, 10.739, 15.479], [9.002, 1.158, 18.384], [0.49, 3.332, 17.134], [1.11, 5.508, 17.991], [2.012, 0.98, 15.611], [5.244, 2.982, 16.26], [4.138, 7.904, 17.743], [9.126, 5.928, 15.479], [10.593, 9.954, 14.994], [8.729, 3.082, 16.086], [4.089, 2.199, 16.445], [0.48, 4.694, 17.081], [2.606, 9.437, 15.922], [5.081, 3.21, 18.934], [2.031, 8.672, 16.85], [7.244, 7.704, 16.55], [0.673, 8.342, 16.949], [5.166, 4.246, 15.711], [10.165, 5.145, 16.022], [9.754, 11.034, 15.055]]}, "notes_on_the_results": {"known_limit": "Where our DFT code holds a lanthanide's 4f shell in the core, it uses pslibrary's PAW files with an added f projector. That projector was set by agreement with VASP, so a repeat in VASP isn't wholly independent. "}, "run_times": ["melt and quench of 2 cells with the learned potential PET-MAD, 64 runs (164 atoms): 2,184 to 7,458 s each on 4 vCPUs (AMD EPYC, Intel Xeon).", "r²SCAN relaxation in our DFT code, 128 runs (164 atoms): 127 to 865 s each on 16 vCPUs (AMD EPYC, Intel Xeon).", "HSE06 single point in our DFT code, 4 runs (164 atoms): 640 to 742 s each on 16 vCPUs (AMD EPYC, Intel Xeon)."]}